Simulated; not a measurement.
{"layers_of": "RuCp", "formula": "RuC5H5", "series": "Only the coverage changes.", "abbreviations": {"Cp": "cyclopentadienyl, C5H5"}, "face": "CsCl-type RuSi(110)", "about": "Part of a network of reactions for the thermal atomic layer deposition of RuSi on itself. The slab was cut from the crystal at rev-vdW-DF2's lattice (a = 2.931 Å), and is 6.3 Å thick, with its lowest 50% of atoms held and Ru and Si outermost. In rev-vdW-DF2 it had the lowest surface energy of 8 endings of 5 low-index faces that aren't polar, each in its smallest cell, at chemical potentials midway between those of the film's equilibria with its two neighbouring solids. In rev-vdW-DF2's tests of this slab with Cl, CO and an adatom, a finer k-mesh than the energies' moved an energy of adsorption by up to 0.03 eV (1.5%), a wider cell (where the site was the same) by 0.02 eV (1.1%), and more held layers by 0.04 eV (2.2%), where the percentages are of those energies' mean size. The film is taken to be this form of the crystal, though it may grow in another, or be amorphous.", "method": "Plane-wave PAW DFT in our DFT code. rev-vdW-DF2 made the structures and vibrations, from starts that learned potentials proposed, and r²SCAN+rVV10, optB88-vdW and RPBE are single points on those structures. optB88-vdW is close kin to rev-vdW-DF2, so their agreement shows little. RPBE has no dispersion, so it binds large fragments too weakly, to the slab and to each other. A star marks what is adsorbed. Energies are electronic, with no zero-point energy unless they say so. PET-MAD ran with D3 dispersion. The slab is Ru32Si32, with its lowest 32 atoms held, in a cell of 0.97 nm² by 25 Å, with a dipole correction. Its k-mesh is 2×2 shifted for structures and 3×3 for energies, which are extrapolated from a Gaussian smearing of 0.2 eV. Each energy had a search for lower electronic states. rev-vdW-DF2's also tested for a magnet, and the other methods have spin only where it found one. Each layer is the lowest that was found with every copy whole and touching the slab, and with no atom of the slab over about 1.8 Å from its site. It has to repeat with the cell, so an order that doesn't fit is missed. Copies may not come within bonding distance, of about 1.25 single bonds, except by metal, Si or B atoms, or as bare P. Nothing here tests a layer against breaking up, or against a compound of the film. The cell holds only a few copies, and some counts can't pack evenly in it. So where the binding jumps, and by how much, depends on the cell as well as on the ligand. ", "known_errors": ["Against 9 binding energies of H, O and small molecules on Ru, Rh and Ir, derived from measurements, the mean absolute error was 0.33 eV (29% of the mean size) in rev-vdW-DF2, 0.49 (43%) in r²SCAN+rVV10, 0.33 (29%) in optB88-vdW and 0.29 (25%) in RPBE. In rev-vdW-DF2, all of them were too strong. RPBE's error is mostly that of NH₃ and two alkanes, which it binds too weakly or not at all. In rev-vdW-DF2, 7 differences between them of over 0.2 eV (0.61 on average) were 25% off, and 100% had the right sign. So rev-vdW-DF2 missed our pass mark (0.2 eV and 25%, with differences under 50% off and 85% right in sign). Trends between faces are barely tested. No measured case had a halogen, a precursor or a large ligand, or was on Mo or a compound.", "Against the 7 densest layers seen in vacuum on Ru and Rh, the mean absolute error was 0.10 of a layer (17% of the mean size) in rev-vdW-DF2, 0.14 (23%) in r²SCAN+rVV10, 0.10 (17%) in optB88-vdW and 0.08 (14%) in RPBE. Ours end where one more molecule binds by under 30 kT, partly at assumed temperatures, and Cl's and Br's were 56% and 31% too dense in rev-vdW-DF2, though slow sticking may limit the measured ones. Against 2 measured falls of binding with coverage on Ru, the mean absolute error was 0.18 eV (41% of the mean size) in rev-vdW-DF2, 0.15 (34%) in r²SCAN+rVV10, 0.18 (40%) in optB88-vdW and 0.07 (16%) in RPBE. So rev-vdW-DF2 met our pass mark (20% in the layers, and 0.2 eV and 50% in the falls). No measured case was of a large ligand, or on Mo or a compound.", "For 42 random fragments and faces, a search twice as long from another seed differed by 0.010 eV a copy on average over 216 counts (4% of their mean change with coverage), and 0.24 at worst, where no atom of the slab had moved by over 0.8 Å. Where one had, it was 0.037 eV a copy on average over 69 counts (11% of their mean change with coverage), and 0.23 at worst.", "In 54 random cases with no spin in the narrower cells, VASP's r²SCAN+rVV10 gave the changes in a copy's mean energy with coverage within 0.011 eV of this program's on average (2.4% of their mean size), and 0.05 eV at worst."], "search": "At each count the learned potential PET-MAD began 48 to 112 relaxations, of ordered and random arrangements and of changes to the lowest. Another learned potential also ranked the lowest, with short anneals. DFT relaxed up to 4 of each count, and a lower one may exist.", "reaction": "Ru(solid) + 5 CH4(g) → Ru(Cp)* + 7.5 H2(g)", "how_to_read": "A further copy's energy is the mean for those added since the row before. Structures have z from the clean slab's highest atom, and leave out H. Distances between copies leave out H.", "clean_face_in_rev-vdW-DF2": {"sides_Å": [[10.15, 0.0], [-3.38, 9.57]], "repeats_of_its_smallest_cell": 8, "work_function_eV": 5.14, "highest_atoms_Å": "Si 6.77 5.98 -2.09; Si 1.69 5.98 -2.09; Si 5.08 3.59 -2.09; Si 8.46 1.20 -2.09; Si 0.00 3.59 -2.09; Si 3.38 1.20 -2.09; Si 3.38 8.38 -2.09; Si -1.69 8.37 -2.09; Ru 4.23 5.98 -2.18; Ru -0.85 5.98 -2.18; Ru 2.54 3.59 -2.18; Ru 5.92 1.20 -2.18; Ru 7.61 3.59 -2.18; Ru 0.85 1.20 -2.18; Ru 0.85 8.37 -2.18; Ru 5.92 8.37 -2.18; Si 5.08 7.18 0.00; Si 0.00 7.18 0.00; Si 3.39 4.79 0.00; Si 6.77 2.39 0.00; Si -1.69 4.79 0.00; Si 1.69 2.39 0.00; Si 5.08 0.00 0.00; Si 0.00 0.00 0.00; Ru 5.92 4.79 -0.15; Ru 0.85 4.79 -0.15; Ru 4.23 2.39 -0.15; Ru 7.62 0.00 -0.15; Ru -0.85 2.39 -0.15; Ru 2.54 0.00 -0.15; Ru 2.54 7.18 -0.15; Ru -2.54 7.18 -0.15"}, "layers": [{"copies": 1, "per_nm²": 1.0, "each_further_copy_eV": {"rev-vdW-DF2": 5.36, "r²SCAN+rVV10": 5.89, "optB88-vdW": 5.32, "RPBE": 6.5, "range": "1.18 eV, 20% of their mean size (0.57 eV without RPBE)", "signs": "agree"}, "in_rev-vdW-DF2": {"copies_by_their_bonds": {"Ru to 2 Ru and 2 Si": 1}, "bonds_to_the_slab_Å": {"Ru–Ru": "2.48 to 2.96", "Ru–Si": "2.38"}, "mean_bader_charge_e": -0.09, "work_function_eV": 4.22, "largest_move_of_a_slab_atom_Å": 0.27, "structure_Å": "Ru 7.87 3.41 1.66; C 6.61 2.88 3.42; C 7.98 2.49 3.67; C 8.77 3.67 3.67; C 7.90 4.79 3.41; C 6.57 4.30 3.30"}}, {"copies": 2, "per_nm²": 2.1, "each_further_copy_eV": {"rev-vdW-DF2": 5.56, "r²SCAN+rVV10": 6.12, "optB88-vdW": 5.51, "RPBE": 6.85, "range": "1.34 eV, 22% of their mean size (0.61 eV without RPBE)", "signs": "agree"}, "mean_of_all_copies_eV": {"rev-vdW-DF2": 5.46, "r²SCAN+rVV10": 6.0, "optB88-vdW": 5.41, "RPBE": 6.68}, "in_rev-vdW-DF2": {"copies_by_their_bonds": {"Ru to 2 Ru and 2 Si": 2}, "bonds_to_the_slab_Å": {"Ru–Ru": "2.54 to 3.00", "Ru–Si": "2.38"}, "to_the_nearest_other_copy_Å": "3.72", "mean_bader_charge_e": -0.16, "work_function_eV": 3.88, "largest_move_of_a_slab_atom_Å": 0.19, "structure_Å": "Ru 7.36 3.77 1.72; C 7.41 4.65 3.76; C 8.74 4.25 3.39; C 8.76 2.83 3.23; C 7.43 2.35 3.44; C 6.59 3.47 3.79; Ru 1.10 8.19 1.72; C 1.08 7.38 3.79; C -0.26 7.79 3.44; C -0.25 9.20 3.23; C 1.09 9.66 3.39; C 1.91 8.53 3.76"}}, {"copies": 3, "per_nm²": 3.1, "each_further_copy_eV": {"rev-vdW-DF2": 5.2, "r²SCAN+rVV10": 6.04, "optB88-vdW": 5.04, "RPBE": 7.22, "range": "2.18 eV, 37% of their mean size (1.00 eV without RPBE)", "signs": "agree"}, "mean_of_all_copies_eV": {"rev-vdW-DF2": 5.37, "r²SCAN+rVV10": 6.01, "optB88-vdW": 5.29, "RPBE": 6.86}, "in_rev-vdW-DF2": {"copies_by_their_bonds": {"Ru to 2 Ru and 2 Si": 2, "Ru to 2 Ru and 1 Si": 1}, "bonds_to_the_slab_Å": {"Ru–Ru": "2.66 to 3.07", "Ru–Si": "2.38 to 3.00"}, "to_the_nearest_other_copy_Å": "2.80 to 2.81", "contacts_of_bonding_length_between_copies": {"Ru–Ru": 3}, "mean_bader_charge_e": -0.12, "work_function_eV": 3.53, "largest_move_of_a_slab_atom_Å": 0.45, "structure_Å": "Ru 6.48 6.22 2.15; C 4.48 5.53 2.92; C 4.95 6.65 3.68; C 6.15 6.24 4.35; C 6.41 4.88 3.99; C 5.38 4.44 3.10; Ru -2.19 8.63 2.13; C -1.03 9.71 3.69; C -2.04 8.91 4.32; C -3.31 9.40 3.89; C -3.09 10.52 3.04; C -1.68 10.72 2.93; Ru 9.28 6.16 2.06; C 11.03 4.94 2.81; C 9.85 4.57 3.55; C 9.45 5.71 4.31; C 10.37 6.77 4.06; C 11.32 6.31 3.11"}}, {"copies": 4, "per_nm²": 4.1, "each_further_copy_eV": {"rev-vdW-DF2": 6.46, "r²SCAN+rVV10": 6.93, "optB88-vdW": 6.41, "RPBE": 8.74, "range": "2.33 eV, 33% of their mean size (0.52 eV without RPBE)", "signs": "agree"}, "mean_of_all_copies_eV": {"rev-vdW-DF2": 5.64, "r²SCAN+rVV10": 6.24, "optB88-vdW": 5.57, "RPBE": 7.33}, "in_rev-vdW-DF2": {"copies_by_their_bonds": {"Ru to 2 Ru and 1 Si": 2, "Ru to 2 Ru and 2 Si": 2}, "bonds_to_the_slab_Å": {"Ru–Ru": "2.64 to 3.10", "Ru–Si": "2.35 to 2.50"}, "to_the_nearest_other_copy_Å": "2.74 to 3.01", "contacts_of_bonding_length_between_copies": {"Ru–Ru": 3}, "mean_bader_charge_e": -0.18, "work_function_eV": 3.56, "largest_move_of_a_slab_atom_Å": 0.31, "structure_Å": "Ru 6.42 6.36 2.15; C 4.42 5.64 2.97; C 5.02 6.48 3.94; C 6.26 5.90 4.33; C 6.43 4.70 3.57; C 5.27 4.52 2.76; Ru 6.18 1.13 1.75; C 4.88 -0.08 3.01; C 4.67 1.28 3.40; C 5.86 1.77 3.97; C 6.85 0.74 3.89; C 6.24 -0.42 3.32; Ru -2.26 8.67 2.10; C -1.49 9.71 3.98; C -2.56 8.83 4.29; C -3.72 9.29 3.59; C -3.37 10.47 2.89; C -1.99 10.72 3.11; Ru 9.23 6.16 2.05; C 10.99 4.93 2.77; C 9.82 4.46 3.45; C 9.36 5.50 4.29; C 10.21 6.64 4.12; C 11.19 6.29 3.16"}}, {"copies": 5, "per_nm²": 5.1, "each_further_copy_eV": {"rev-vdW-DF2": 10.41, "r²SCAN+rVV10": 10.95, "optB88-vdW": 10.24, "RPBE": 12.47, "range": "2.23 eV, 20% of their mean size (0.71 eV without RPBE)", "signs": "agree"}, "mean_of_all_copies_eV": {"rev-vdW-DF2": 6.6, "r²SCAN+rVV10": 7.18, "optB88-vdW": 6.5, "RPBE": 8.36}, "in_rev-vdW-DF2": {"copies_by_their_bonds": {"Ru to 2 Ru and 2 Si": 3, "Ru to 1 Ru and 2 Si": 1, "Ru to 2 Ru and 1 Si": 1}, "bonds_to_the_slab_Å": {"Ru–Ru": "2.51 to 2.98", "Ru–Si": "2.31 to 2.73"}, "to_the_nearest_other_copy_Å": "2.23 to 3.12", "contacts_of_bonding_length_between_copies": {"C–Ru": 2, "Ru–Ru": 2}, "mean_bader_charge_e": -0.2, "work_function_eV": 3.66, "moment_of_the_cell_μB": 0.4, "largest_move_of_a_slab_atom_Å": 0.77, "structure_Å": "Ru 2.41 3.88 2.18; C 1.32 2.79 3.88; C 1.91 3.91 4.48; C 1.47 5.09 3.82; C 0.52 4.71 2.82; C 0.46 3.27 2.84; Ru 6.46 5.81 2.07; C 4.52 5.71 3.43; C 4.62 5.95 4.85; C 4.79 4.73 5.51; C 4.70 3.70 4.56; C 4.47 4.25 3.27; Ru 6.22 -0.38 1.96; C 4.15 -0.13 2.68; C 4.98 0.90 3.21; C 5.96 0.29 4.05; C 5.75 -1.13 4.00; C 4.63 -1.38 3.14; Ru -4.24 8.38 1.96; C -2.44 8.58 3.28; C -3.45 8.06 4.15; C -4.53 8.99 4.17; C -4.19 10.10 3.34; C -2.88 9.85 2.81; Ru 7.70 3.58 1.72; C 8.50 3.19 5.06; C 7.56 3.44 4.05; C 7.52 4.89 3.80; C 8.54 5.44 4.67; C 9.08 4.42 5.45"}}], "denser_layers": "The search stopped once further copies bound over 3.5 eV more weakly than a lone one on PET-MAD. Beyond 4 in the cell further copies bind over 3.5 eV more weakly than a lone one in rev-vdW-DF2, so those rows are forced packings. A real layer may saturate well before that.", "unevenness": "In rev-vdW-DF2 these counts lie above patches of a thinner and a denser layer: 2 (0.18 eV a cell). Either the copies gather into islands, or the cell or the search missed a lower arrangement.", "lower_structures": ["In rev-vdW-DF2, with 5 in the cell, a start in which two copies came within bonding distance ended 1.51 eV a cell lower, so that layer is at best metastable."], "whether_the_methods_agree_on_further_copies": {"margin_eV": 0.05, "on_each_member's_sign": {"agree": 5, "disagree": 0}, "on_each_pair's_order": {"agree": 8, "disagree": 2}}, "run_times": ["a search for a fragment's layers with the learned potential PET-MAD (130 atoms): 2,239 s on 16 vCPUs (AMD EPYC).", "anneals by molecular dynamics, and relaxations with a learned potential, and not DFT, 5 runs (75 to 119 atoms): 76 to 116 s each on one shared H100.", "relaxations with a learned potential, and not DFT, 5 runs (75 to 119 atoms): 2 to 3 s each on one shared H100.", "rev-vdW-DF2 relaxation of a slab in our DFT code, 20 runs (64 to 119 atoms): 22 to 586 s each on 16 vCPUs (AMD EPYC).", "rev-vdW-DF2 single point on a slab in our DFT code, with a search for lower electronic states, 6 runs (64 to 108 atoms): 13 to 187 s each on 16 vCPUs (AMD EPYC).", "r²SCAN+rVV10 single point on a slab in our DFT code, with a search for lower electronic states, 5 runs (64 to 108 atoms): 76 to 181 s each on 16 vCPUs (AMD EPYC).", "optB88-vdW single point on a slab in our DFT code, with a search for lower electronic states, 5 runs (64 to 108 atoms): 22 to 51 s each on 16 vCPUs (AMD EPYC).", "RPBE single point on a slab in our DFT code, with a search for lower electronic states, 5 runs (64 to 108 atoms): 19 to 52 s each on 16 vCPUs (AMD EPYC, Intel Xeon).", "rev-vdW-DF2 single point on a slab in our DFT code, with a search for lower electronic states (119 atoms): 281 s on 32 vCPUs (AMD EPYC).", "r²SCAN+rVV10 single point on a slab in our DFT code, with a search for lower electronic states (119 atoms): 208 s on 32 vCPUs (AMD EPYC).", "optB88-vdW single point on a slab in our DFT code, with a search for lower electronic states (119 atoms): 226 s on 32 vCPUs (AMD EPYC).", "RPBE single point on a slab in our DFT code, with a search for lower electronic states (119 atoms): 152 s on 32 vCPUs (AMD EPYC)."]}